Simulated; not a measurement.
{"material": "amorphous SiO₂/largely crystalline HfO₂ with an oxide layer of 75% V and 25% Be", "family": "dipole layers between amorphous silica and largely crystalline hafnia", "design": {"dopant": "Be", "codopant": "V", "share": 75}, "added_cations_1e14_per_cm2": {"Be": 1.81, "V": 5.44}, "method": "Learned potentials made this structure. NEP89 quenched the two films, and PET-MAD relaxed them, and then, with every mass set to 25 u, melted the middle of the stack at 5000 K, held it at 3200 K for 4.5 ps, cooled it to 1400 K in 9 ps and then to 100 K, and relaxed it. r²SCAN at 500 eV (PAW, Γ point, dipole correction) then relaxed it for up to 12 steps, towards 0.12 eV/Å. Atoms tagged 0 stayed where the potentials put them, and those tagged 2 moved as one body. The undoped stacks' and crystalline oxides' values were calculated beforehand in the DFT code, with the same PAW files. A threshold shift is the vacuum step of a blank, which is the same stack with a layer of HfO₂, less this stack's.", "check_against_measurements": "This method missed its check: for six elements, differences between mean shifts were 0.32 V off, where 0.25 was allowed and predicting no change gives 0.44. That supports a large change's direction, and not its size. The other quantities are unchecked. No measured shift was compared for Be. No measured shift was compared for V.", "limits": "There is no silicon channel, gate metal or fixed charge, and the layer was put at the interface by hand. The potentials have no explicit long-range electrostatics. PET-MAD's energies favour large dipoles more than r²SCAN's do, so it probably exaggerates differences between layers. The slab's free faces can set its gap. The melt's height is fixed by an assumed volume for each oxide, which the added thickness mostly repeats.", "note": "This is one small glass. Its step scatters from glass to glass by 0.6 to 1.2 V, depending on the layer, so only the mean of many is a prediction. A state's shares are as the DFT code divides it among the atoms, and another division would give other shares.", "zero_of_the_shifts": "The blank only adds HfO₂ to HfO₂, which should shift nothing, yet its vacuum step lies 0.26 ± 0.05 V from that of the stack with no layer, for an unknown cause. So the zero of these shifts is unsure by about that much, and those from the blank were mostly more negative than the measured ones.", "threshold_shift_of_all_cells_V": {"mean": 0.0, "standard_error": 0.072, "cells": 127, "mean_from_the_stack_with_no_layer": 0.265}, "r2SCAN": {"vacuum_step_hafnia_less_silica_eV": -1.37, "slab_gap_eV": 1.763, "highest_filled_state_shares": {"O": 0.94, "Si": 0.0, "Hf": 0.05, "V": 0.0, "Be": 0.0}, "lowest_empty_state_shares": {"O": 0.24, "Si": 0.0, "Hf": 0.02, "V": 0.73, "Be": 0.0}, "threshold_shift_V": -0.058, "largest_force_left_eV_per_angstrom": 0.09, "dopants": {"Be": {"effective_coordination_number": 3.46, "oxygen_bond_angstrom": 1.623, "share_of_its_oxygens_on_Si": 0.0, "share_of_its_oxygens_on_Hf": 0.71}, "V": {"effective_coordination_number": 3.98, "oxygen_bond_angstrom": 1.72, "share_of_its_oxygens_on_Si": 0.1, "share_of_its_oxygens_on_Hf": 0.67}}, "Si_O_Si_bridges": 45, "oxygens_on_one_Si": 6, "O_O_bonds": 0}, "structure_from_the_learned_potentials": {"cell_angstrom": [10.5, 10.5, 29.0], "elements": "O Si Si Si O O O Si O O O Si Si O Si O Si Si Si O Si O O Si O O O Si Si O O O O O Si O O Si O O Si O O O O Si O O Si O O O O Si O Si O O O Si Si O O Si O O O O O O O O O O O O O O O Hf O O O Hf O O O Hf O O Hf O Hf O O O O Hf O O O Hf O O Hf O O Hf Hf Hf O O O Hf O Hf O O O O O Hf Hf Hf Hf O O O Hf Hf O O Hf O O O Hf Hf Hf O Hf O O O O O O O V Be O O V O O O V V O O O O O O O Be V V O", "tags": "0011110000011011100100011010011000111010011111001101010011111000110111101221211111121212122121112112222112212112212122121212211112221222112122211111111111111111111111111", "positions_angstrom": [[3.377, 3.662, 5.698], [4.443, 4.417, 6.682], [7.221, 6.696, 8.819], [5.827, 1.751, 13.794], [8.309, 7.793, 9.27], [1.445, 6.571, 11.817], [4.053, 10.207, 8.146], [3.452, 9.07, 7.144], [10.32, 10.194, 5.511], [0.429, 7.787, 6.794], [9.6, 4.135, 7.009], [3.283, 9.126, 11.956], [4.449, 0.218, 9.635], [0.727, 4.237, 5.054], [5.065, 4.706, 13.592], [3.398, 1.357, 10.003], [0.768, 7.902, 11.124], [1.226, 7.245, 8.143], [0.24, 4.218, 8.128], [4.94, 3.082, 13.535], [5.361, 7.169, 6.626], [0.87, 9.965, 7.966], [9.397, 2.346, 5.02], [8.743, 8.97, 10.3], [0.769, 1.415, 9.714], [4.699, 8.564, 6.239], [8.313, 1.738, 10.649], [9.644, 3.925, 5.422], [10.428, 0.563, 8.641], [3.77, 7.631, 12.274], [5.964, 0.791, 9.761], [4.219, 6.012, 6.559], [7.773, 5.666, 7.654], [6.551, 6.678, 5.634], [2.039, 2.029, 10.516], [1.609, 2.044, 17.213], [10.011, 3.706, 9.486], [0.819, 9.331, 6.466], [1.857, 1.505, 20.234], [2.749, 7.837, 7.981], [1.814, 3.294, 5.9], [9.314, 10.165, 9.364], [1.748, 1.862, 12.076], [6.313, 1.098, 12.406], [6.241, 5.2, 12.598], [3.076, 6.249, 11.827], [6.019, 4.172, 6.289], [0.948, 5.666, 8.239], [7.053, 0.75, 10.982], [5.185, 3.878, 10.549], [9.992, 1.498, 7.388], [9.736, 8.333, 11.454], [1.41, 1.772, 5.49], [3.803, 4.297, 9.773], [2.364, 9.515, 6.015], [7.235, 5.285, 6.144], [3.657, 5.196, 12.913], [2.4, 3.59, 10.204], [0.672, 7.767, 9.536], [9.084, 3.188, 10.742], [6.424, 4.823, 11.041], [4.112, 3.984, 8.206], [5.928, 7.349, 8.154], [10.37, 1.303, 5.806], [6.541, 6.149, 10.164], [9.925, 3.302, 12.103], [1.483, 3.366, 7.498], [7.554, 9.707, 11.116], [4.29, 9.618, 10.811], [7.854, 4.187, 10.816], [3.508, 5.824, 10.307], [8.346, 4.826, 5.028], [2.51, 10.117, 16.163], [3.411, 5.345, 22.162], [10.41, 0.094, 22.159], [8.666, 1.584, 20.33], [6.91, 7.872, 21.972], [3.431, 3.617, 19.139], [1.822, 6.77, 20.348], [1.861, 10.458, 18.288], [3.48, 6.558, 18.246], [10.063, 9.209, 15.226], [1.55, 9.278, 19.909], [10.411, 3.871, 23.548], [5.499, 8.063, 16.0], [8.659, 2.577, 23.919], [8.579, 6.647, 20.223], [1.66, 1.208, 22.442], [1.96, 4.49, 17.013], [5.159, 7.83, 23.927], [3.411, 3.87, 23.544], [6.498, 1.946, 17.919], [5.162, 1.207, 22.442], [6.615, 6.616, 18.158], [10.485, 6.239, 18.519], [3.24, 9.929, 13.359], [3.409, 2.618, 21.958], [6.497, 3.207, 16.319], [6.649, 9.437, 17.893], [1.664, 5.017, 23.978], [3.41, 0.092, 22.156], [8.66, 6.463, 22.459], [1.66, 2.577, 23.912], [3.724, 1.316, 17.922], [5.008, 6.43, 16.72], [8.661, 10.274, 23.976], [10.411, 5.347, 22.166], [5.266, 0.102, 18.692], [10.409, 9.127, 23.554], [0.564, 2.562, 13.496], [1.484, 4.381, 14.183], [5.16, 2.576, 23.914], [10.403, 2.622, 21.96], [6.944, 8.036, 19.755], [5.161, 5.016, 23.977], [10.347, 8.081, 19.81], [10.401, 7.874, 21.973], [8.658, 7.831, 23.934], [0.525, 6.592, 15.648], [6.909, 2.62, 21.959], [5.171, 6.78, 20.392], [8.66, 1.21, 22.444], [6.997, 2.504, 19.851], [5.162, 6.459, 22.455], [6.912, 3.869, 23.547], [5.352, 9.263, 20.185], [3.218, 6.22, 15.45], [1.328, 3.953, 20.173], [1.791, 5.418, 18.895], [3.41, 9.125, 23.551], [6.912, 5.345, 22.164], [1.662, 10.272, 23.972], [8.408, 5.579, 18.336], [5.159, 10.272, 23.973], [1.658, 7.831, 23.926], [8.662, 5.018, 23.98], [3.615, 7.962, 19.883], [0.01, 2.359, 19.891], [6.91, 9.125, 23.553], [0.532, 8.778, 17.728], [1.66, 6.46, 22.456], [6.911, 0.092, 22.159], [3.408, 7.87, 21.97], [5.322, 1.421, 20.279], [9.871, 3.428, 18.202], [10.319, 2.987, 15.521], [4.495, 3.58, 16.724], [0.003, 0.908, 18.477], [3.169, 0.366, 14.817], [6.603, 9.061, 16.364], [9.634, 0.99, 13.808], [2.219, 1.695, 14.604], [1.79, 5.387, 15.489], [1.742, 9.152, 11.455], [9.063, 1.023, 16.493], [7.8, 4.509, 16.744], [10.239, 7.969, 16.424], [10.327, 2.261, 17.008], [5.56, 5.094, 15.117], [3.64, 9.398, 18.414], [7.421, 9.835, 15.176], [8.709, 9.096, 19.773], [7.08, 2.214, 14.725], [8.764, 7.472, 16.92], [7.557, 4.288, 19.529], [2.674, 2.926, 20.453], [8.932, 0.084, 15.075], [3.223, 2.919, 17.606], [4.897, 0.878, 14.858]]}, "structure_after_r2SCAN": {"cell_angstrom": [10.5, 10.5, 29.0], "elements": "O Si Si Si O O O Si O O O Si Si O Si O Si Si Si O Si O O Si O O O Si Si O O O O O Si O O Si O O Si O O O O Si O O Si O O O O Si O Si O O O Si Si O O Si O O O O O O O O O O O O O O O Hf O O O Hf O O O Hf O O Hf O Hf O O O O Hf O O O Hf O O Hf O O Hf Hf Hf O O O Hf O Hf O O O O O Hf Hf Hf Hf O O O Hf Hf O O Hf O O O Hf Hf Hf O Hf O O O O O O O V Be O O V O O O V V O O O O O O O Be V V O", "tags": "0011110000011011100100011010011000111010011111001101010011111000110111101221211111121212122121112112222112212112212122121212211112221222112122211111111111111111111111111", "positions_angstrom": [[3.377, 3.662, 5.698], [4.443, 4.417, 6.682], [7.215, 6.688, 8.82], [5.822, 1.724, 13.764], [8.299, 7.769, 9.318], [1.462, 6.582, 11.816], [4.053, 10.207, 8.146], [3.452, 9.07, 7.144], [10.32, 10.194, 5.511], [0.429, 7.787, 6.794], [9.6, 4.135, 7.009], [3.348, 9.088, 11.905], [4.483, 0.209, 9.62], [0.727, 4.237, 5.054], [5.062, 4.695, 13.572], [3.424, 1.328, 10.011], [0.793, 7.91, 11.109], [1.226, 7.245, 8.143], [0.24, 4.218, 8.128], [4.942, 3.071, 13.554], [5.361, 7.169, 6.626], [0.87, 9.965, 7.966], [9.397, 2.346, 5.02], [8.758, 8.968, 10.311], [0.776, 1.408, 9.709], [4.699, 8.564, 6.239], [8.325, 1.726, 10.641], [9.644, 3.925, 5.422], [10.428, 0.563, 8.641], [3.82, 7.592, 12.223], [5.994, 0.792, 9.724], [4.219, 6.012, 6.559], [7.773, 5.666, 7.654], [6.551, 6.678, 5.634], [2.058, 1.993, 10.509], [1.605, 1.988, 17.145], [10.011, 3.702, 9.484], [0.819, 9.331, 6.466], [1.857, 1.473, 20.152], [2.749, 7.837, 7.981], [1.814, 3.294, 5.9], [9.314, 10.154, 9.357], [1.762, 1.793, 12.061], [6.287, 1.106, 12.358], [6.237, 5.182, 12.58], [3.083, 6.226, 11.804], [6.019, 4.172, 6.289], [0.948, 5.666, 8.239], [7.063, 0.746, 10.959], [5.176, 3.844, 10.557], [9.992, 1.498, 7.388], [9.776, 8.37, 11.464], [1.41, 1.772, 5.49], [3.802, 4.27, 9.77], [2.364, 9.515, 6.015], [7.235, 5.285, 6.144], [3.653, 5.169, 12.892], [2.41, 3.553, 10.207], [0.65, 7.759, 9.529], [9.088, 3.177, 10.732], [6.42, 4.793, 11.028], [4.112, 3.984, 8.206], [5.928, 7.349, 8.154], [10.37, 1.303, 5.806], [6.517, 6.104, 10.137], [9.944, 3.281, 12.083], [1.483, 3.366, 7.498], [7.568, 9.709, 11.124], [4.374, 9.595, 10.786], [7.853, 4.163, 10.835], [3.497, 5.796, 10.287], [8.346, 4.826, 5.028], [2.508, 10.004, 16.099], [3.4, 5.332, 22.075], [10.399, 0.082, 22.072], [8.656, 1.577, 20.244], [6.899, 7.86, 21.885], [3.427, 3.567, 19.056], [1.807, 6.736, 20.262], [1.831, 10.396, 18.194], [3.455, 6.539, 18.163], [10.047, 9.135, 15.124], [1.505, 9.244, 19.816], [10.4, 3.858, 23.461], [5.419, 8.084, 15.91], [8.648, 2.565, 23.832], [8.567, 6.608, 20.125], [1.649, 1.195, 22.355], [1.936, 4.434, 16.935], [5.148, 7.817, 23.84], [3.4, 3.857, 23.458], [6.502, 1.914, 17.839], [5.151, 1.194, 22.355], [6.593, 6.578, 18.042], [10.483, 6.191, 18.425], [3.285, 9.881, 13.31], [3.398, 2.606, 21.872], [6.503, 3.183, 16.251], [6.628, 9.405, 17.795], [1.653, 5.005, 23.892], [3.399, 0.079, 22.069], [8.649, 6.45, 22.372], [1.649, 2.564, 23.826], [3.741, 1.278, 17.783], [4.978, 6.441, 16.644], [8.65, 10.261, 23.889], [10.4, 5.334, 22.079], [5.263, 0.082, 18.61], [10.398, 9.114, 23.468], [0.557, 2.485, 13.455], [1.497, 4.29, 14.114], [5.149, 2.564, 23.827], [10.392, 2.61, 21.874], [6.929, 8.003, 19.658], [5.15, 5.004, 23.89], [10.321, 8.03, 19.717], [10.39, 7.861, 21.886], [8.647, 7.818, 23.847], [0.49, 6.511, 15.55], [6.898, 2.608, 21.872], [5.157, 6.747, 20.295], [8.649, 1.198, 22.358], [6.988, 2.486, 19.772], [5.152, 6.446, 22.368], [6.901, 3.857, 23.46], [5.355, 9.234, 20.097], [3.187, 6.166, 15.377], [1.33, 3.918, 20.098], [1.782, 5.38, 18.82], [3.4, 9.113, 23.464], [6.901, 5.333, 22.077], [1.651, 10.26, 23.886], [8.395, 5.547, 18.227], [5.148, 10.26, 23.887], [1.647, 7.818, 23.839], [8.651, 5.006, 23.893], [3.601, 7.93, 19.804], [0.013, 2.318, 19.812], [6.9, 9.112, 23.466], [0.505, 8.716, 17.625], [1.65, 6.447, 22.369], [6.9, 0.08, 22.072], [3.397, 7.858, 21.884], [5.306, 1.403, 20.188], [9.879, 3.386, 18.13], [10.298, 2.924, 15.457], [4.491, 3.554, 16.645], [-0.024, 0.86, 18.399], [3.18, 0.288, 14.778], [6.564, 9.041, 16.271], [9.612, 0.923, 13.728], [2.199, 1.592, 14.565], [1.769, 5.319, 15.411], [1.818, 9.133, 11.377], [9.076, 0.942, 16.411], [7.855, 4.441, 16.644], [10.218, 7.901, 16.326], [10.332, 2.204, 16.945], [5.567, 5.106, 15.086], [3.619, 9.388, 18.37], [7.394, 9.789, 15.092], [8.693, 9.053, 19.667], [7.094, 2.16, 14.68], [8.741, 7.416, 16.831], [7.514, 4.268, 19.411], [2.664, 2.893, 20.367], [8.914, 0.02, 14.997], [3.224, 2.881, 17.514], [4.894, 0.845, 14.823]]}, "run_times": ["melt and quench of 2 cells with the learned potential PET-MAD, 64 runs (169 atoms): 3,076 to 5,686 s each on 4 vCPUs (AMD EPYC, Intel Xeon).", "r²SCAN relaxation, 127 runs (169 atoms): 107 to 1,197 s each on 16 vCPUs (AMD EPYC, Intel Xeon).", "HSE06 single point, 4 runs (169 atoms): 589 to 665 s each on 16 vCPUs (AMD EPYC)."]}